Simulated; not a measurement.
{"material": "amorphous SiO₂/largely crystalline HfO₂ with an oxide layer of 75% Dy and 25% Nb", "family": "dipole layers between amorphous silica and largely crystalline hafnia", "design": {"dopant": "Dy", "codopant": "Nb", "share": 25}, "added_cations_1e14_per_cm2": {"Dy": 5.44, "Nb": 1.81}, "method": "Learned potentials made this structure. NEP89 quenched the two films, and PET-MAD relaxed them, and then, with every mass set to 25 u, melted the middle of the stack at 5000 K, held it at 3200 K for 4.5 ps, cooled it to 1400 K in 9 ps and then to 100 K, and relaxed it. r²SCAN in our DFT code at 500 eV (PAW, Γ point, dipole correction) then relaxed it for up to 12 steps, towards 0.12 eV/Å. Atoms tagged 0 stayed where the potentials put them, and those tagged 2 moved as one body. The undoped stacks' and crystalline oxides' values were calculated beforehand in our DFT code, with the same PAW files. A threshold shift is the vacuum step of a blank, which is the same stack with a layer of HfO₂, less this stack's. The learned potential is poor for open 4f shells, so it melted Y in place of Dy, and only the DFT relaxation tells the two apart. There Dy is trivalent, with its 4f electrons held in the core, so their levels are left out of the gap.", "check_against_measurements": "This method missed its check: for six elements, differences between mean shifts were 0.32 V off, where 0.25 was allowed and predicting no change gives 0.44. That supports a large change's direction, and not its size. The other quantities are unchecked. Measured with Dy alone, in other stacks: about −0.25 V from a 1 nm cap, of which an unknown share reached the interface (Van Elshocht et al., Journal of Vacuum Science and Technology B 27, 209, 2009). No measured shift was compared for Nb.", "limits": "There is no silicon channel, gate metal or fixed charge, and the layer was put at the interface by hand. The potentials have no explicit long-range electrostatics. PET-MAD's energies favour large dipoles more than r²SCAN's do, so it probably exaggerates differences between layers. The slab's free faces can set its gap. The melt's height is fixed by an assumed volume for each oxide, which the added thickness mostly repeats.", "note": "This is one small glass. Its step scatters from glass to glass by 0.6 to 1.2 V, depending on the layer, so only the mean of many is a prediction. A state's shares are as our DFT code divides it among the atoms, and another division would give other shares.", "caution": "Some of these results are doubtful; see the notes after them.", "zero_of_the_shifts": "The blank only adds HfO₂ to HfO₂, which should shift nothing, yet its vacuum step lies 0.26 ± 0.05 V from that of the stack with no layer, for an unknown cause. So the zero of these shifts is unsure by about that much, and those from the blank were mostly more negative than the measured ones.", "threshold_shift_of_all_cells_V": {"mean": -0.32, "standard_error": 0.066, "cells": 128, "mean_from_the_stack_with_no_layer": -0.056}, "r2SCAN": {"vacuum_step_hafnia_less_silica_eV": -0.504, "slab_gap_eV": 3.441, "highest_filled_state_shares": {"O": 0.96, "Si": 0.0, "Hf": 0.01, "Dy": 0.03, "Nb": 0.0}, "lowest_empty_state_shares": {"O": 0.31, "Si": 0.01, "Hf": 0.03, "Dy": 0.0, "Nb": 0.64}, "threshold_shift_V": -0.551, "largest_force_left_eV_per_angstrom": 0.177, "dopants": {"Dy": {"effective_coordination_number": 5.18, "oxygen_bond_angstrom": 2.254, "share_of_its_oxygens_on_Si": 0.4, "share_of_its_oxygens_on_Hf": 0.52}, "Nb": {"effective_coordination_number": 5.21, "oxygen_bond_angstrom": 1.966, "share_of_its_oxygens_on_Si": 0.4, "share_of_its_oxygens_on_Hf": 0.3}}, "Si_O_Si_bridges": 43, "oxygens_on_one_Si": 11, "O_O_bonds": 0}, "structure_from_the_learned_potentials": {"cell_angstrom": [10.5, 10.5, 29.0], "elements": "O Si O O O Si Si Si Si O O Si O O Si O O Si O O O Si O O O O O Si Si Si O O O O O Si O Si O Si O O O Si Si O O O Si Si O O Si O Si O O O O O O Si O O Si O O O O O O Si Hf O O Hf O Hf O Hf O O Hf O Hf O O O O O Hf Hf Hf O O Hf O O O Hf O Hf O Hf O O O O Hf Hf Hf Hf O Hf O O O Hf O O O O O Hf O Hf O O O O Hf O O O O Hf O O O O O Hf O O O O O Dy Nb Nb Dy O O O O Dy O Dy Dy O O Dy O O O O", "tags": "0001011010000111101011011110001101000101110000011001111010000110010101112222112111222211111122212211222211112211122221122121221111122111212222111111111111111111111111", "positions_angstrom": [[9.705, 2.914, 5.273], [5.353, 4.503, 6.684], [2.316, 9.972, 5.798], [5.651, 1.736, 11.942], [0.91, 6.389, 7.614], [9.658, 10.153, 18.978], [6.002, 0.081, 11.572], [0.956, 6.766, 6.015], [1.994, 7.316, 11.66], [6.154, 0.969, 7.88], [7.594, 1.298, 5.711], [10.492, 2.656, 8.424], [0.578, 3.699, 7.328], [6.597, 6.236, 10.089], [4.705, 2.623, 10.908], [1.562, 7.197, 10.067], [1.747, 10.057, 10.409], [9.18, 1.547, 6.05], [5.339, 10.172, 10.119], [6.654, 5.392, 6.305], [0.886, 4.629, 11.438], [2.418, 10.015, 11.9], [1.204, 1.643, 8.802], [3.869, 3.166, 14.99], [0.79, 7.524, 12.635], [1.487, 10.126, 13.234], [9.222, 5.943, 10.257], [7.882, 5.614, 7.31], [3.874, 9.891, 6.335], [2.011, 6.292, 8.799], [7.509, 8.28, 17.944], [5.901, 3.797, 10.664], [5.508, 2.968, 6.167], [9.06, 7.612, 14.52], [10.183, 0.298, 5.7], [0.75, 9.684, 6.263], [4.953, 0.424, 5.632], [8.05, 6.952, 9.645], [9.308, 1.839, 7.648], [2.451, 4.658, 11.046], [9.782, 0.021, 9.882], [3.406, 3.423, 11.514], [0.666, 5.363, 5.191], [6.073, 1.426, 6.314], [3.725, 6.947, 6.497], [9.153, 5.271, 6.466], [5.13, 4.514, 8.305], [2.415, 4.832, 9.427], [9.866, 4.559, 10.865], [10.303, 4.247, 6.007], [4.221, 5.457, 6.04], [9.884, 3.41, 9.726], [0.781, 0.09, 9.252], [7.576, 0.315, 11.214], [6.292, 4.752, 9.414], [3.804, 10.355, 7.899], [9.099, 4.088, 12.257], [2.442, 7.147, 5.561], [4.506, 8.368, 6.26], [0.769, 9.697, 7.897], [0.193, 8.203, 5.798], [8.792, 9.787, 10.933], [5.711, 9.468, 12.644], [7.91, 7.113, 7.961], [4.909, 0.551, 8.848], [9.427, 9.446, 12.345], [7.689, 4.542, 8.531], [4.346, 1.94, 9.509], [3.37, 6.848, 8.093], [3.016, 5.985, 11.823], [8.188, 8.409, 10.261], [10.052, 3.68, 13.686], [0.865, 6.542, 23.37], [0.857, 2.54, 21.802], [0.865, 5.065, 21.986], [4.363, 1.288, 23.382], [9.948, 1.118, 19.689], [4.419, 5.136, 15.26], [2.615, 5.391, 23.802], [1.061, 2.396, 19.755], [4.385, 3.376, 17.916], [6.292, 0.061, 16.376], [6.112, 3.951, 22.276], [6.115, 0.139, 23.809], [0.861, 1.284, 23.382], [7.861, 10.318, 21.988], [7.852, 5.686, 18.37], [2.577, 1.24, 19.68], [4.684, 8.644, 17.927], [1.047, 7.857, 15.374], [6.013, 4.798, 18.402], [4.392, 2.102, 19.617], [7.864, 6.54, 23.373], [4.36, 7.788, 21.795], [0.863, 10.32, 21.981], [9.791, 5.078, 18.501], [2.612, 2.581, 23.757], [7.858, 2.541, 21.797], [7.625, 2.935, 17.836], [4.852, 1.75, 16.231], [6.116, 7.831, 23.75], [7.862, 1.289, 23.381], [4.364, 10.316, 21.993], [2.613, 3.949, 22.281], [9.501, 3.686, 20.07], [6.189, 7.892, 14.908], [2.651, 8.872, 20.156], [9.745, 6.575, 19.825], [6.113, 9.203, 22.278], [9.612, 9.205, 22.267], [6.22, 10.009, 18.387], [2.611, 4.986, 18.391], [9.625, 10.316, 15.047], [4.364, 6.536, 23.377], [2.607, 7.834, 23.747], [9.606, 2.585, 23.758], [7.859, 7.791, 21.788], [0.993, 7.815, 19.599], [0.884, 3.683, 18.189], [9.614, 5.396, 23.8], [4.362, 5.064, 21.987], [9.59, 5.641, 16.506], [9.614, 7.836, 23.737], [4.318, 7.561, 19.629], [4.36, 2.537, 21.797], [2.612, 9.202, 22.273], [6.416, 2.207, 15.011], [4.333, 5.988, 18.115], [2.719, 3.759, 20.101], [6.275, 1.022, 19.847], [7.741, 7.355, 19.708], [9.614, 0.141, 23.798], [6.113, 5.389, 23.801], [9.311, 9.069, 20.156], [2.551, 6.428, 19.825], [7.915, 2.187, 19.624], [2.608, 0.139, 23.801], [5.996, 6.301, 19.904], [7.863, 5.068, 21.985], [0.865, 7.79, 21.784], [6.11, 2.582, 23.751], [9.611, 3.953, 22.281], [6.149, 3.562, 20.061], [0.388, 9.373, 18.307], [0.987, 6.341, 17.959], [0.285, 5.033, 14.249], [0.659, 2.58, 13.452], [7.67, 6.946, 16.142], [10.24, 8.899, 13.994], [0.802, 6.1, 15.75], [4.509, 8.907, 15.779], [3.823, 6.978, 14.632], [3.67, 0.448, 15.343], [6.118, 8.841, 20.145], [6.098, 5.211, 16.333], [5.215, 7.343, 13.007], [4.619, 0.834, 18.054], [8.175, 1.308, 15.99], [6.895, 3.394, 13.327], [8.319, 0.274, 18.202], [3.135, 8.502, 11.883], [2.516, 1.649, 13.842], [3.378, 0.784, 12.039], [8.788, 3.136, 14.555], [2.45, 5.191, 16.219], [5.615, 5.124, 13.565]]}, "structure_after_r2SCAN": {"cell_angstrom": [10.5, 10.5, 29.0], "elements": "O Si O O O Si Si Si Si O O Si O O Si O O Si O O O Si O O O O O Si Si Si O O O O O Si O Si O Si O O O Si Si O O O Si Si O O Si O Si O O O O O O Si O O Si O O O O O O Si Hf O O Hf O Hf O Hf O O Hf O Hf O O O O O Hf Hf Hf O O Hf O O O Hf O Hf O Hf O O O O Hf Hf Hf Hf O Hf O O O Hf O O O O O Hf O Hf O O O O Hf O O O O Hf O O O O O Hf O O O O O Dy Nb Nb Dy O O O O Dy O Dy Dy O O Dy O O O O", "tags": "0001011010000111101011011110001101000101110000011001111010000110010101112222112111222211111122212211222211112211122221122121221111122111212222111111111111111111111111", "positions_angstrom": [[9.705, 2.914, 5.273], [5.353, 4.503, 6.684], [2.316, 9.972, 5.798], [5.739, 1.741, 11.89], [0.91, 6.389, 7.614], [9.766, 10.161, 18.462], [6.057, 0.106, 11.614], [0.956, 6.766, 6.015], [2.182, 7.381, 11.567], [6.154, 0.969, 7.88], [7.594, 1.298, 5.711], [10.492, 2.656, 8.424], [0.578, 3.699, 7.328], [6.621, 6.192, 10.124], [4.56, 2.449, 10.942], [1.583, 7.228, 10.036], [1.808, 10.078, 10.302], [9.18, 1.547, 6.05], [5.44, 10.208, 10.121], [6.654, 5.392, 6.305], [0.922, 4.732, 11.337], [2.619, 10.111, 11.692], [1.204, 1.643, 8.802], [3.976, 3.321, 14.662], [1.096, 7.54, 12.664], [1.755, 10.251, 13.052], [9.283, 6.006, 10.154], [7.882, 5.614, 7.31], [3.874, 9.891, 6.335], [2.011, 6.292, 8.799], [7.666, 8.274, 17.469], [5.804, 3.735, 10.646], [5.508, 2.968, 6.167], [9.623, 7.586, 14.547], [10.183, 0.298, 5.7], [0.75, 9.684, 6.263], [4.953, 0.424, 5.632], [8.048, 6.96, 9.63], [9.308, 1.839, 7.648], [2.491, 4.698, 10.982], [9.779, 0.002, 9.877], [3.348, 3.427, 11.523], [0.666, 5.363, 5.191], [6.073, 1.426, 6.314], [3.725, 6.947, 6.497], [9.153, 5.271, 6.466], [5.13, 4.514, 8.305], [2.435, 4.818, 9.361], [9.912, 4.632, 10.768], [10.303, 4.247, 6.007], [4.221, 5.457, 6.04], [9.895, 3.428, 9.696], [0.765, 0.102, 9.227], [7.661, 0.21, 11.411], [6.277, 4.691, 9.437], [3.804, 10.355, 7.899], [9.099, 4.162, 12.106], [2.442, 7.147, 5.561], [4.506, 8.368, 6.26], [0.769, 9.697, 7.897], [0.193, 8.203, 5.798], [8.872, 9.725, 10.979], [5.537, 9.606, 12.718], [7.91, 7.113, 7.961], [4.909, 0.551, 8.848], [9.686, 9.324, 12.268], [7.689, 4.542, 8.531], [4.314, 1.942, 9.435], [3.37, 6.848, 8.093], [3.167, 6.028, 11.652], [8.14, 8.399, 10.305], [10.089, 3.742, 13.5], [0.972, 6.546, 22.838], [0.964, 2.544, 21.27], [0.972, 5.069, 21.454], [4.47, 1.292, 22.85], [10.084, 1.119, 19.16], [4.504, 5.331, 14.994], [2.722, 5.395, 23.27], [1.185, 2.405, 19.23], [4.471, 3.386, 17.455], [6.43, 0.064, 15.886], [6.219, 3.955, 21.744], [6.222, 0.143, 23.276], [0.968, 1.288, 22.85], [7.968, 10.322, 21.456], [7.974, 5.648, 17.955], [2.688, 1.241, 19.175], [4.857, 8.657, 17.327], [1.445, 8.129, 15.197], [6.127, 4.779, 17.885], [4.5, 2.099, 19.141], [7.97, 6.544, 22.84], [4.466, 7.792, 21.262], [0.97, 10.324, 21.448], [9.921, 5.085, 18.05], [2.719, 2.585, 23.224], [7.965, 2.545, 21.264], [7.638, 2.891, 17.357], [4.969, 1.874, 15.824], [6.222, 7.835, 23.218], [7.969, 1.293, 22.848], [4.471, 10.32, 21.461], [2.72, 3.953, 21.748], [9.613, 3.664, 19.555], [6.541, 7.797, 14.351], [2.77, 8.884, 19.606], [9.865, 6.6, 19.347], [6.22, 9.207, 21.746], [9.719, 9.209, 21.734], [6.336, 10.015, 17.89], [2.705, 5.0, 17.821], [9.9, 10.456, 14.86], [4.47, 6.54, 22.845], [2.714, 7.838, 23.215], [9.712, 2.589, 23.226], [7.966, 7.795, 21.255], [1.104, 7.84, 19.068], [1.007, 3.698, 17.662], [9.721, 5.4, 23.268], [4.469, 5.068, 21.455], [9.692, 5.563, 16.096], [9.72, 7.84, 23.205], [4.423, 7.618, 19.029], [4.466, 2.541, 21.265], [2.718, 9.206, 21.74], [6.511, 2.21, 14.599], [4.429, 5.963, 17.341], [2.811, 3.78, 19.573], [6.38, 1.005, 19.398], [7.839, 7.336, 19.213], [9.721, 0.145, 23.266], [6.22, 5.393, 23.268], [9.414, 9.081, 19.635], [2.709, 6.446, 19.222], [8.007, 2.159, 19.15], [2.715, 0.143, 23.269], [6.022, 6.311, 19.299], [7.969, 5.072, 21.453], [0.972, 7.794, 21.252], [6.217, 2.586, 23.219], [9.718, 3.957, 21.749], [6.261, 3.56, 19.56], [0.482, 9.372, 17.781], [1.06, 6.396, 17.451], [0.367, 5.097, 13.909], [0.63, 2.587, 13.203], [7.855, 6.896, 15.748], [10.66, 9.062, 13.946], [0.806, 6.341, 15.316], [4.851, 9.111, 15.1], [4.052, 7.137, 14.228], [3.794, 0.615, 14.909], [6.21, 8.83, 19.616], [6.337, 5.152, 15.853], [5.422, 7.269, 12.593], [4.762, 0.849, 17.584], [8.267, 1.396, 15.627], [6.952, 3.512, 13.033], [8.409, 0.283, 17.734], [3.31, 8.596, 11.626], [2.602, 1.912, 13.574], [3.477, 0.997, 11.697], [8.837, 3.239, 14.378], [2.456, 5.33, 15.677], [5.651, 5.176, 13.243]]}, "notes_on_the_results": {"known_limit": "Where our DFT code holds a lanthanide's 4f shell in the core, it uses pslibrary's PAW files with an added f projector. That projector was set by agreement with VASP, so a repeat in VASP isn't wholly independent. "}, "run_times": ["melt and quench of 2 cells with the learned potential PET-MAD, 64 runs (166 atoms): 2,020 to 5,031 s each on 4 vCPUs (AMD EPYC, Intel Xeon).", "r²SCAN relaxation in our DFT code, 128 runs (166 atoms): 117 to 952 s each on 16 vCPUs (AMD EPYC, Intel Xeon).", "HSE06 single point in our DFT code, 4 runs (166 atoms): 514 to 1,185 s each on 16 vCPUs (AMD EPYC, Intel Xeon)."]}